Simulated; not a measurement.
{"formula": "Ba2GaSbN", "space_group": "P2_1/m", "property": "Mössbauer parameters", "of": {"nucleus": "121Sb"}, "method": {"name": "r²SCAN+rVV10", "program": "dft", "known_error": "In our tests its isomer shifts missed 16 measured ones by 0.5 mm/s on average, and its quadrupole couplings missed 83 measured ones of various elements, three of them Sb's, by 10% in the median."}, "notes": ["The parameters are for atoms at rest. Velocities are for the γ ray of 37.13 keV. The coupling is eQVzz, for the ground level's tabulated quadrupole moment Q of −543 mb (Stone, IAEA, INDC(NDS)-0833, 2021).", "The isomer shift is against InSb, from the density at the nucleus by a straight line that is fitted to the measured shifts of 16 sites. In our tests that line put InSb itself at +0.47 mm/s, and not at zero. How well it ranks similar crystals hasn't been tested.", "Spin–orbit coupling is left out, which can move the gradients at and beside Sb. In our tests it moved some heavy elements' by next to nothing, and Bi's in Bi₂Se₃ by over half."], "structure": {"cell": {"a": 7.296, "b": 4.294, "c": 9.782, "beta": 111.76}, "sites": [["Ba", "2e", 0.203, 0.25, 0.3778], ["Ba", "2e", 0.2066, 0.25, 0.9745], ["Ga", "2e", 0.5471, 0.25, 0.7352], ["Sb", "2e", 0.683, 0.25, 0.2929], ["N", "2e", 0.8195, 0.25, 0.8414]], "relaxed_in": "r²SCAN+rVV10", "starting_structure": "a calculated one from the Alexandria database"}, "values": {"sites": {"Sb": {"isomer_shift_mm_per_s": 0.64, "quadrupole_coupling_mm_per_s": 8.18, "Vzz_1e21_V_per_m2": -18.7, "asymmetry": 0.63, "Vzz_axis": "at 80° to its shortest bond (to Ga)"}}}, "ground_state": {"method": "r²SCAN+rVV10", "program": "dft", "energy_above_hull_meV_per_atom": 127, "magnetic_order": "none"}, "notes_on_the_results": {"notes": ["By Löwdin's projections, Sb's valence shell holds 1.48 s and 3.64 p electrons, of which the p orbital along the axis of Vzz holds 1.38 electrons, and the two across it 1.13 each on average. These counts move charge from anions to cations, so they compare only between sites with like neighbours, and to about 0.03 electron. In our tests such counts followed large changes of a gradient, but not always those of about 10%. In a few test crystals an s electron was worth about −19 mm/s of shift, and a p electron +1."]}, "run_times": {"this_property": ["r²SCAN+rVV10 single point with electric field gradients, 2 runs (10 atoms): 42 s (700 k-points) and 69 s (1,404 k-points) on 16 vCPUs (Intel Xeon).", "r²SCAN+rVV10 single point (10 atoms, 320 k-points): 26 s on 16 vCPUs (Intel Xeon).", "Together these used 37 vCPU-minutes."]}}